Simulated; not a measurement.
{"series": "insertion in a surface bond, as the site's atoms change (reaction: SiH₂(g) + Cl* → SiH₂Cl*; crystal: Ge; face: (001)-2×1; cover of the other sites: Cl)", "what_changes": "the site's atoms", "about": "These values are gathered from the members' own records, and the series may have further members that aren't given here. A pair of members is compared in the methods that have both. The methods disagree on it if two put it in opposite orders, each by more than any stated margin, and it's otherwise too close to tell if one is within that margin. Signs are counted likewise. A percentage is null where the mean size is within the margin. Agreement between methods doesn't show that they're right.", "quantities": [{"quantity": "the saddle's energy from the gas, in eV", "methods_and_checks": ["Plane-wave PAW DFT on slabs in the DFT code, with no zero-point terms. A learned potential proposed the structures, r²SCAN+rVV10 converged them, and any other method is a single point on those. This sort of step hasn't been checked against measurements. Where 17 of our saddles' energies from the gas were set against experiments, mostly for small molecules on silicon and metals, r²SCAN+rVV10 was off by 0.38 eV on average (70% of their mean size), and too low in 16. On the same structures the error was 0.30 eV (55%) in rev-vdW-DF2, 0.28 eV (51%) in RPBE. RPBE has no dispersion term, so can put a state that dispersion binds, as it does a large adsorbed molecule, far too high. The methods' agreement is therefore also counted without it. A value “on a cluster” is a hybrid's on the slab, corrected to the named method on a cluster that is cut from it, and so isn't independent of that hybrid's."], "members": [{"member": "at a surface Ge atom", "note": "Its own record lists a doubt. Its barrier is out of a deeper well, in which a bond has already changed.", "r²SCAN+rVV10": -1.0, "HSE06-D3(BJ)": -0.99, "rev-vdW-DF2": -0.9, "RPBE": -0.23, "ωB97M-V on a cluster": -0.65}, {"member": "at a surface Sn atom next to Ge", "note": "Its own record lists a doubt.", "r²SCAN+rVV10": -1.68, "CCSD(T) on a cluster": -1.34, "HSE06-D3(BJ)": -1.66, "rev-vdW-DF2": -1.61, "RPBE": -0.76, "ωB97M-V": -1.42}], "agreement": {"margin": 0.03, "all methods but RPBE and ωB97M-V on a cluster and CCSD(T) on a cluster": {"on_each_member's_sign": {"agree": 2, "disagree": 0}, "on_each_pair's_order": {"agree": 1, "disagree": 0}}, "all methods": {"on_each_member's_sign": {"agree": 2, "disagree": 0}, "on_each_pair's_order": {"agree": 1, "disagree": 0}}, "HSE06-D3(BJ) against r²SCAN+rVV10": {"on_each_member's_sign": {"agree": 2, "disagree": 0}, "on_each_pair's_order": {"agree": 1, "disagree": 0}, "mean_difference": 0.015, "mean_absolute_difference_as_percent_of_the_mean_size": 1.1, "mean_absolute_difference_in_changes_between_members_as_percent_of_their_mean_size": 1.5}, "rev-vdW-DF2 against r²SCAN+rVV10": {"on_each_member's_sign": {"agree": 2, "disagree": 0}, "on_each_pair's_order": {"agree": 1, "disagree": 0}, "mean_difference": 0.085, "mean_absolute_difference_as_percent_of_the_mean_size": 6.3, "mean_absolute_difference_in_changes_between_members_as_percent_of_their_mean_size": 4.4}, "RPBE against r²SCAN+rVV10": {"on_each_member's_sign": {"agree": 2, "disagree": 0}, "on_each_pair's_order": {"agree": 1, "disagree": 0}, "mean_difference": 0.845, "mean_absolute_difference_as_percent_of_the_mean_size": 63.1, "mean_absolute_difference_in_changes_between_members_as_percent_of_their_mean_size": 22.1}}}, {"quantity": "the adsorption energy, in eV", "methods_and_checks": ["Plane-wave PAW DFT on slabs in the DFT code, with no zero-point terms. A learned potential proposed the structures, r²SCAN+rVV10 converged them, and any other method is a single point on those. This sort of step hasn't been checked against measurements. Where 17 of our saddles' energies from the gas were set against experiments, mostly for small molecules on silicon and metals, r²SCAN+rVV10 was off by 0.38 eV on average (70% of their mean size), and too low in 16. On the same structures the error was 0.30 eV (55%) in rev-vdW-DF2, 0.28 eV (51%) in RPBE. RPBE has no dispersion term, so can put a state that dispersion binds, as it does a large adsorbed molecule, far too high. The methods' agreement is therefore also counted without it. A value “on a cluster” is a hybrid's on the slab, corrected to the named method on a cluster that is cut from it, and so isn't independent of that hybrid's."], "members": [{"member": "at a surface Ge atom", "note": "Its own record lists a doubt. Its barrier is out of a deeper well, in which a bond has already changed.", "r²SCAN+rVV10": -1.27, "HSE06-D3(BJ)": -1.31, "rev-vdW-DF2": -1.25, "RPBE": -0.49, "ωB97M-V on a cluster": -0.93}, {"member": "at a surface Sn atom next to Ge", "note": "Its own record lists a doubt.", "r²SCAN+rVV10": -1.89, "CCSD(T) on a cluster": -1.5, "HSE06-D3(BJ)": -1.83, "rev-vdW-DF2": -1.83, "RPBE": -1.1, "ωB97M-V": -1.54}], "agreement": {"margin": 0.03, "all methods but RPBE and ωB97M-V on a cluster and CCSD(T) on a cluster": {"on_each_member's_sign": {"agree": 2, "disagree": 0}, "on_each_pair's_order": {"agree": 1, "disagree": 0}}, "all methods": {"on_each_member's_sign": {"agree": 2, "disagree": 0}, "on_each_pair's_order": {"agree": 1, "disagree": 0}}, "HSE06-D3(BJ) against r²SCAN+rVV10": {"on_each_member's_sign": {"agree": 2, "disagree": 0}, "on_each_pair's_order": {"agree": 1, "disagree": 0}, "mean_difference": 0.01, "mean_absolute_difference_as_percent_of_the_mean_size": 3.2, "mean_absolute_difference_in_changes_between_members_as_percent_of_their_mean_size": 16.1}, "rev-vdW-DF2 against r²SCAN+rVV10": {"on_each_member's_sign": {"agree": 2, "disagree": 0}, "on_each_pair's_order": {"agree": 1, "disagree": 0}, "mean_difference": 0.04, "mean_absolute_difference_as_percent_of_the_mean_size": 2.5, "mean_absolute_difference_in_changes_between_members_as_percent_of_their_mean_size": 6.5}, "RPBE against r²SCAN+rVV10": {"on_each_member's_sign": {"agree": 2, "disagree": 0}, "on_each_pair's_order": {"agree": 1, "disagree": 0}, "mean_difference": 0.785, "mean_absolute_difference_as_percent_of_the_mean_size": 49.7, "mean_absolute_difference_in_changes_between_members_as_percent_of_their_mean_size": 1.6}}}, {"quantity": "the reaction energy, in eV", "methods_and_checks": ["Plane-wave PAW DFT on slabs in the DFT code, with no zero-point terms. A learned potential proposed the structures, r²SCAN+rVV10 converged them, and any other method is a single point on those. This sort of step hasn't been checked against measurements. Where 17 of our saddles' energies from the gas were set against experiments, mostly for small molecules on silicon and metals, r²SCAN+rVV10 was off by 0.38 eV on average (70% of their mean size), and too low in 16. On the same structures the error was 0.30 eV (55%) in rev-vdW-DF2, 0.28 eV (51%) in RPBE. RPBE has no dispersion term, so can put a state that dispersion binds, as it does a large adsorbed molecule, far too high. The methods' agreement is therefore also counted without it. A value “on a cluster” is a hybrid's on the slab, corrected to the named method on a cluster that is cut from it, and so isn't independent of that hybrid's."], "members": [{"member": "at a surface Ge atom", "note": "Its own record lists a doubt. Its barrier is out of a deeper well, in which a bond has already changed.", "r²SCAN+rVV10": -3.38, "HSE06-D3(BJ)": -3.4, "rev-vdW-DF2": -3.09, "RPBE": -2.7, "ωB97M-V on a cluster": -3.15}, {"member": "at a surface Sn atom next to Ge", "note": "Its own record lists a doubt.", "r²SCAN+rVV10": -3.29, "CCSD(T) on a cluster": -3.1, "HSE06-D3(BJ)": -3.3, "rev-vdW-DF2": -3.02, "RPBE": -2.68, "ωB97M-V": -3.07}], "agreement": {"margin": 0.03, "all methods but RPBE and ωB97M-V on a cluster and CCSD(T) on a cluster": {"on_each_member's_sign": {"agree": 2, "disagree": 0}, "on_each_pair's_order": {"agree": 1, "disagree": 0}}, "all methods": {"on_each_member's_sign": {"agree": 2, "disagree": 0}, "on_each_pair's_order": {"agree": 0, "disagree": 0, "too_close_to_tell": 1}}, "HSE06-D3(BJ) against r²SCAN+rVV10": {"on_each_member's_sign": {"agree": 2, "disagree": 0}, "on_each_pair's_order": {"agree": 1, "disagree": 0}, "mean_difference": -0.015, "mean_absolute_difference_as_percent_of_the_mean_size": 0.4, "mean_absolute_difference_in_changes_between_members_as_percent_of_their_mean_size": 11.1}, "rev-vdW-DF2 against r²SCAN+rVV10": {"on_each_member's_sign": {"agree": 2, "disagree": 0}, "on_each_pair's_order": {"agree": 1, "disagree": 0}, "mean_difference": 0.28, "mean_absolute_difference_as_percent_of_the_mean_size": 8.4, "mean_absolute_difference_in_changes_between_members_as_percent_of_their_mean_size": 22.2}, "RPBE against r²SCAN+rVV10": {"on_each_member's_sign": {"agree": 2, "disagree": 0}, "on_each_pair's_order": {"agree": 0, "disagree": 0, "too_close_to_tell": 1}, "mean_difference": 0.645, "mean_absolute_difference_as_percent_of_the_mean_size": 19.3, "mean_absolute_difference_in_changes_between_members_as_percent_of_their_mean_size": 77.8}}}]}